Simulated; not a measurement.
{"material": "amorphous Al₅₄Si₃₆La₁₀ oxide", "family": "amorphous high-κ oxides", "design": {"base": "Al", "second": "Si", "second_percent": 36, "third": "La", "third_percent": 10, "fourth": null, "fourth_percent": 0, "nitrogen": 0}, "nominal_atomic_percent": {"Al": 20.15, "La": 3.73, "O": 62.69, "Si": 13.43}, "method": "One cell of this glass, which learned potentials quenched from the melt and DFT then relaxed. One cell's values scatter about the glass's. Springs kept the hot anions from pairing. So fast a quench leaves more disorder than a real glass has, and the composition may really crystallise or unmix. VASP then calculated the cells in r²SCAN+rVV10 at one k-point, without spin. A cell counts as relaxed if no force is over 0.15 eV/Å. A learned potential proposes how the ions follow a strain or a field, and directions in which it slides are pinned. That can leave one cell's modulus a fifth too high. The moduli are Voigt's averages, an upper bound. Neighbours are counted within 1.32 times the cation's usual distance to its three nearest anions, and their means are over the cations. The mean bond length averages each kind of bond's median. The formation energy is from the elements' crystals and molecules, whose runs had their own cutoff and k-meshes, with no correction. The electrons' responses are plain r²SCAN's. The spectrum is of independent electrons on a finer mesh, with the empty bands raised by HSE06's shift. Tauc's line is fitted where α is 30,000 to 200,000 per cm, and no gap is given where it ends well below the cells' lowest transitions. The index is at 633 nm, from ε∞ in a finite field, with that spectrum's dispersion.", "check_against_measurements": {"summary": "Against measurements on dense films and bulk glasses of oxides and oxynitrides, this method's mean error, and its root-mean-square error in a change, were: density 1% low and 5% (45 cases); Young's modulus 18% low and 21% (29 cases); index 1% high and 3% (34 cases); dielectric constant κ 3% low and 37% (76 cases); Tauc gap 13% low and 23% (31 cases, and 1 with no value). Over amorphous materials of all sorts, they were 1% high and 2% for 50 bond lengths, and 1% high and 13% for 53 coordination numbers. No formation energy or thermal conductivity was compared.", "properties": {"density": {"bar": "met", "least_change_taken_as_resolved": "12%"}, "Young's modulus": {"bar": "missed, with an error in a change of 21% (23% among films), against a bar of 11% and 64% for predicting no change", "least_change_taken_as_resolved": "26%"}, "refractive index": {"bar": "missed, with an error in a change of 4.1% among films, against a bar of 3.5% and 19% for predicting no change", "least_change_taken_as_resolved": "7%"}, "dielectric constant κ": {"bar": "missed, with an error in a change of 37% (45% among films), against a bar of 15% and 90% for predicting no change", "least_change_taken_as_resolved": "57%"}, "Tauc gap": {"bar": "missed, with an error in a change of 23%, against a bar of 9% and 39% for predicting no change", "least_change_taken_as_resolved": "26%"}, "mean bond length": {"bar": "missed, with an error in a change of 2.7% among films, against a bar of 2% and 22% for predicting no change", "least_change_taken_as_resolved": "4%"}, "mean coordination number": {"bar": "missed, with an error in a change of 13% (15% among films), against a bar of 10% and 69% for predicting no change", "least_change_taken_as_resolved": "17%"}}}, "atoms_in_the_cell": {"Al": 20, "La": 4, "O": 64, "Si": 14}, "density_g_per_cm3": 3.061, "youngs_modulus_gpa": 82.312, "mean_coordination": 4.553, "mean_bond_length_angstrom": 1.872, "formation_energy_ev_per_atom": -3.162, "bulk_modulus_gpa": 61.154, "shear_modulus_gpa": 32.262, "failures": [], "structure_from_the_learned_potential": {"cubic_cell_side_angstrom": 11.104, "positions_angstrom": {"Al": [[0.594, 10.621, 8.021], [3.2, 3.843, 8.674], [6.208, 0.116, 11.008], [5.992, 3.466, 1.062], [5.74, 8.076, 9.84], [1.624, 2.508, 3.182], [0.198, 0.702, 4.603], [7.184, 4.254, 6.701], [2.895, 1.014, 8.008], [3.822, 8.503, 5.233], [8.855, 2.458, 7.863], [0.208, 7.73, 9.097], [3.043, 2.355, 5.739], [3.35, 9.952, 0.924], [5.317, 5.569, 8.839], [5.801, 2.287, 9.206], [0.476, 2.472, 9.511], [10.957, 6.469, 6.387], [9.773, 3.398, 4.78], [10.92, 9.272, 2.343]], "La": [[7.943, 1.075, 3.064], [8.841, 9.618, 10.808], [6.478, 7.622, 6.62], [3.278, 2.123, 0.273]], "O": [[1.22, 8.43, 1.833], [9.857, 1.606, 4.748], [6.454, 0.567, 6.645], [3.313, 1.911, 2.772], [0.531, 6.024, 2.086], [7.462, 4.314, 1.094], [7.467, 9.453, 7.881], [8.549, 3.437, 3.44], [2.067, 0.062, 1.098], [1.627, 1.809, 4.854], [10.577, 10.535, 1.141], [0.296, 7.231, 10.77], [0.227, 3.792, 3.741], [2.009, 7.769, 8.45], [8.749, 3.399, 6.306], [6.578, 6.934, 8.82], [2.303, 9.183, 4.948], [5.374, 0.779, 4.272], [10.041, 4.132, 1.427], [7.124, 3.005, 8.123], [0.447, 10.625, 6.213], [6.563, 9.299, 10.745], [4.114, 9.033, 2.177], [0.116, 10.088, 3.894], [1.633, 3.596, 1.759], [1.102, 1.145, 8.446], [0.375, 1.662, 11.082], [2.448, 10.278, 8.18], [4.105, 1.512, 9.127], [0.43, 1.268, 2.674], [2.663, 6.388, 0.711], [4.882, 6.526, 10.447], [1.502, 5.886, 6.548], [2.741, 2.866, 7.319], [5.851, 5.234, 7.197], [5.94, 2.155, 11.011], [4.572, 8.76, 8.721], [3.428, 5.579, 8.357], [4.274, 3.113, 4.797], [4.563, 0.027, 0.461], [8.625, 5.899, 2.899], [11.069, 8.004, 5.556], [3.76, 0.8, 6.358], [9.961, 5.521, 5.2], [4.939, 7.629, 4.245], [4.887, 3.885, 9.313], [2.806, 9.064, 10.613], [5.082, 6.588, 1.901], [8.809, 0.691, 7.857], [4.466, 4.344, 0.867], [7.741, 0.176, 0.862], [5.025, 9.662, 5.801], [8.1, 10.217, 4.012], [10.136, 3.025, 8.821], [9.303, 8.608, 2.226], [8.312, 7.729, 4.625], [10.417, 6.795, 7.986], [3.782, 7.357, 6.54], [5.888, 2.577, 2.598], [6.739, 8.486, 2.543], [7.397, 5.488, 5.36], [1.958, 3.42, 9.809], [6.605, 0.53, 9.245], [10.878, 9.47, 9.039]], "Si": [[8.597, 6.116, 4.504], [0.328, 4.446, 2.202], [7.37, 11.043, 7.879], [4.209, 5.948, 0.723], [5.197, 7.986, 2.699], [2.655, 6.593, 7.367], [8.112, 8.773, 3.339], [8.624, 4.456, 2.153], [0.752, 9.308, 5.226], [4.693, 2.137, 3.581], [5.165, 0.14, 5.785], [0.563, 0.626, 1.16], [3.037, 9.019, 9.05], [1.203, 7.046, 0.997]]}}, "structure_relaxed_by_dft": {"cubic_cell_side_angstrom": 11.087, "positions_angstrom": {"Al": [[0.582, 10.617, 8.013], [3.197, 3.843, 8.667], [6.205, 0.113, 10.986], [5.991, 3.459, 1.049], [5.731, 8.055, 9.828], [1.618, 2.514, 3.18], [0.189, 0.706, 4.589], [7.167, 4.243, 6.685], [2.886, 1.014, 7.999], [3.815, 8.49, 5.211], [8.839, 2.462, 7.849], [0.207, 7.712, 9.086], [3.032, 2.357, 5.733], [3.354, 9.939, 0.934], [5.319, 5.554, 8.834], [5.797, 2.279, 9.188], [0.469, 2.485, 9.506], [10.939, 6.451, 6.377], [9.75, 3.393, 4.767], [10.912, 9.256, 2.342]], "La": [[7.941, 1.076, 3.034], [8.824, 9.576, 10.793], [6.461, 7.607, 6.611], [3.282, 2.113, 0.27]], "O": [[1.24, 8.429, 1.837], [9.832, 1.608, 4.733], [6.432, 0.576, 6.641], [3.303, 1.914, 2.777], [0.536, 6.032, 2.103], [7.444, 4.335, 1.071], [7.456, 9.436, 7.858], [8.537, 3.451, 3.42], [2.073, 0.062, 1.091], [1.613, 1.817, 4.855], [10.569, 10.511, 1.136], [0.289, 7.235, 10.763], [0.218, 3.788, 3.731], [1.999, 7.755, 8.44], [8.738, 3.404, 6.299], [6.58, 6.911, 8.821], [2.306, 9.195, 4.925], [5.354, 0.77, 4.261], [10.029, 4.15, 1.406], [7.105, 2.997, 8.102], [0.447, 10.624, 6.208], [6.542, 9.294, 10.722], [4.111, 8.998, 2.175], [0.104, 10.077, 3.892], [1.629, 3.59, 1.749], [1.098, 1.15, 8.449], [0.37, 1.665, 11.067], [2.437, 10.266, 8.169], [4.11, 1.497, 9.108], [0.438, 1.26, 2.674], [2.652, 6.365, 0.697], [4.876, 6.509, 10.437], [1.494, 5.855, 6.551], [2.737, 2.864, 7.315], [5.839, 5.225, 7.186], [5.944, 2.141, 10.993], [4.568, 8.732, 8.7], [3.429, 5.575, 8.355], [4.283, 3.106, 4.806], [4.574, 0.028, 0.494], [8.602, 5.911, 2.886], [11.074, 7.99, 5.561], [3.744, 0.798, 6.347], [9.946, 5.519, 5.185], [4.946, 7.605, 4.249], [4.881, 3.871, 9.298], [2.811, 9.058, 10.601], [5.066, 6.549, 1.91], [8.802, 0.695, 7.833], [4.454, 4.317, 0.861], [7.74, 0.169, 0.853], [5.014, 9.642, 5.793], [8.074, 10.21, 3.998], [10.106, 3.032, 8.825], [9.305, 8.58, 2.246], [8.299, 7.723, 4.633], [10.397, 6.774, 7.978], [3.758, 7.353, 6.523], [5.883, 2.585, 2.591], [6.74, 8.44, 2.534], [7.384, 5.473, 5.35], [1.952, 3.422, 9.797], [6.599, 0.525, 9.228], [10.861, 9.452, 9.025]], "Si": [[8.579, 6.111, 4.494], [0.332, 4.45, 2.196], [7.363, 11.027, 7.86], [4.197, 5.922, 0.722], [5.197, 7.951, 2.698], [2.648, 6.579, 7.36], [8.1, 8.759, 3.341], [8.61, 4.47, 2.131], [0.754, 9.307, 5.222], [4.689, 2.139, 3.576], [5.15, 0.137, 5.777], [0.566, 0.625, 1.156], [3.033, 9.005, 9.034], [1.206, 7.043, 1.002]]}}, "run_times": ["melt and quench on the learned potential PET-MAD-S 1.6 (with VASP's single points, to correct its pressure), 6 runs (99 to 102 atoms): 6,544 to 6,949 s each on 4 vCPUs (AMD EPYC).", "r²SCAN+rVV10 relaxation in VASP, 6 runs (99 to 102 atoms): 292 to 784 s each on 16 vCPUs (AMD EPYC).", "r²SCAN response to a field in VASP, 4 runs (99 to 102 atoms): 808 to 1,829 s each on 16 vCPUs (AMD EPYC, Intel Xeon).", "r²SCAN+rVV10 force constants in VASP, 4 runs (99 to 102 atoms): 543 to 954 s each on 16 vCPUs (AMD EPYC, Intel Xeon).", "r²SCAN+rVV10 elastic constants in VASP, 6 runs (99 to 102 atoms): 936 to 1,647 s each on 16 vCPUs (AMD EPYC, Intel Xeon).", "HSE06 levels in VASP, 4 runs (99 to 102 atoms): 123 to 182 s each on 16 vCPUs (AMD EPYC).", "r²SCAN optical spectrum in VASP, 4 runs (99 to 102 atoms): 566 to 955 s each on 16 vCPUs (AMD EPYC, Intel Xeon).", "r²SCAN response to a field in VASP (again, by damped steps, as the Born charges had missed their sum rule) (102 atoms): 2,809 s on 16 vCPUs (AMD EPYC)."]}